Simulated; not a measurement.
{"material": "amorphous SiO₂/largely crystalline HfO₂ with an oxide layer of 50% Pr and 50% W", "family": "dipole layers between amorphous silica and largely crystalline hafnia", "design": {"dopant": "Pr", "codopant": "W", "share": 50}, "added_cations_1e14_per_cm2": {"Pr": 3.63, "W": 3.63}, "method": "Learned potentials made this structure. NEP89 quenched the two films, and PET-MAD relaxed them, and then, with every mass set to 25 u, melted the middle of the stack at 5000 K, held it at 3200 K for 4.5 ps, cooled it to 1400 K in 9 ps and then to 100 K, and relaxed it. r²SCAN in our DFT code at 500 eV (PAW, Γ point, dipole correction) then relaxed it for up to 12 steps, towards 0.12 eV/Å. Atoms tagged 0 stayed where the potentials put them, and those tagged 2 moved as one body. The undoped stacks' and crystalline oxides' values were calculated beforehand in our DFT code, with the same PAW files. A threshold shift is the vacuum step of a blank, which is the same stack with a layer of HfO₂, less this stack's. The learned potential is poor for open 4f shells, so it melted La in place of Pr, and only the DFT relaxation tells the two apart. There Pr is trivalent, with its 4f electrons held in the core, so their levels are left out of the gap.", "check_against_measurements": "This method missed its check: for six elements, differences between mean shifts were 0.32 V off, where 0.25 was allowed and predicting no change gives 0.44. That supports a large change's direction, and not its size. The other quantities are unchecked. No measured shift was compared for Pr. No measured shift was compared for W.", "limits": "There is no silicon channel, gate metal or fixed charge, and the layer was put at the interface by hand. The potentials have no explicit long-range electrostatics. PET-MAD's energies favour large dipoles more than r²SCAN's do, so it probably exaggerates differences between layers. The slab's free faces can set its gap. The melt's height is fixed by an assumed volume for each oxide, which the added thickness mostly repeats.", "note": "This is one small glass. Its step scatters from glass to glass by 0.6 to 1.2 V, depending on the layer, so only the mean of many is a prediction. A state's shares are as our DFT code divides it among the atoms, and another division would give other shares.", "caution": "Some of these results are doubtful; see the notes after them.", "zero_of_the_shifts": "The blank only adds HfO₂ to HfO₂, which should shift nothing, yet its vacuum step lies 0.26 ± 0.05 V from that of the stack with no layer, for an unknown cause. So the zero of these shifts is unsure by about that much, and those from the blank were mostly more negative than the measured ones.", "threshold_shift_of_all_cells_V": {"mean": -0.408, "standard_error": 0.081, "cells": 127, "mean_from_the_stack_with_no_layer": -0.145}, "r2SCAN": {"vacuum_step_hafnia_less_silica_eV": -1.663, "slab_gap_eV": 3.905, "highest_filled_state_shares": {"O": 0.95, "Si": 0.04, "Hf": 0.0, "Pr": 0.01, "W": 0.0}, "lowest_empty_state_shares": {"O": 0.41, "Si": 0.01, "Hf": 0.02, "Pr": 0.08, "W": 0.49}, "threshold_shift_V": 0.712, "largest_force_left_eV_per_angstrom": 0.099, "dopants": {"Pr": {"effective_coordination_number": 5.98, "oxygen_bond_angstrom": 2.431, "share_of_its_oxygens_on_Si": 0.32, "share_of_its_oxygens_on_Hf": 0.32}, "W": {"effective_coordination_number": 3.92, "oxygen_bond_angstrom": 1.778, "share_of_its_oxygens_on_Si": 0.06, "share_of_its_oxygens_on_Hf": 0.31}}, "Si_O_Si_bridges": 46, "oxygens_on_one_Si": 5, "O_O_bonds": 0}, "structure_from_the_learned_potentials": {"cell_angstrom": [10.5, 10.5, 30.0], "elements": "O O O O Si O O Si O O O Si O O Si O O Si O O O O O O O O O O Si O Si O Si O O Si O Si O O O O Si O Si O O Si O O Si Si Si O O Si O O O O O Si Si O Si Si O Si Si Si O O O O O O O O O O Hf Hf Hf Hf Hf O Hf O O Hf Hf O O O O O O O O Hf O O O Hf Hf O Hf O O Hf Hf O Hf O O Hf O O O O O O Hf O O Hf Hf Hf O O Hf Hf Hf O Hf O O O O O O O O O O Pr O O O O O O Pr O O W W O W O O O O Pr Pr W O O O O", "tags": "01000010101100001000110010110110011101110110101010101000111111100011011021212121222121112212122222112212122111122221211112211211211122221111122111111111111111111111111111", "positions_angstrom": [[1.927, 1.31, 7.66], [8.838, 8.217, 12.117], [3.949, 4.829, 5.889], [0.362, 1.265, 5.539], [1.901, 1.433, 6.027], [4.692, 8.739, 5.405], [6.777, 6.322, 12.443], [2.369, 4.428, 6.019], [1.494, 0.936, 11.988], [0.579, 6.617, 7.463], [0.045, 6.295, 11.638], [5.64, 5.445, 11.698], [9.398, 4.539, 7.24], [5.057, 4.369, 8.09], [8.849, 8.543, 6.085], [2.846, 0.21, 5.513], [0.991, 8.896, 11.955], [0.757, 1.27, 8.777], [10.086, 7.746, 5.364], [2.122, 8.178, 5.884], [9.455, 0.123, 11.64], [8.738, 4.278, 11.315], [7.41, 8.107, 5.452], [7.438, 3.297, 8.465], [5.591, 2.496, 9.982], [5.612, 6.641, 6.699], [4.733, 7.936, 9.546], [2.29, 7.248, 10.445], [5.364, 5.053, 6.659], [0.474, 3.174, 12.64], [4.056, 2.905, 12.459], [6.166, 9.104, 7.523], [8.04, 3.655, 6.988], [2.867, 3.21, 11.372], [0.116, 4.964, 9.541], [8.884, 7.98, 9.258], [9.86, 1.13, 7.972], [0.532, 10.292, 11.286], [4.685, 1.407, 12.004], [0.767, 2.428, 9.952], [2.357, 2.89, 5.466], [7.92, 9.109, 9.942], [7.562, 7.652, 12.939], [6.804, 4.389, 6.178], [1.39, 2.544, 11.473], [1.598, 4.3, 7.475], [3.8, 9.009, 11.795], [5.981, 8.136, 6.215], [7.125, 0.682, 11.3], [1.528, 5.65, 5.264], [5.653, 1.055, 10.692], [9.491, 1.085, 6.385], [6.086, 3.802, 9.202], [8.904, 10.156, 5.933], [3.611, 9.394, 7.711], [0.962, 7.053, 5.946], [5.197, 4.064, 12.479], [10.416, 8.13, 9.757], [8.512, 6.47, 9.765], [0.895, 10.447, 9.713], [6.212, 4.99, 10.271], [8.002, 9.642, 11.509], [3.797, 7.709, 10.872], [8.875, 8.168, 7.659], [4.966, 9.235, 8.602], [0.256, 5.11, 7.978], [4.344, 6.37, 11.616], [9.514, 5.477, 10.626], [3.306, 9.262, 6.111], [0.812, 7.575, 10.985], [5.16, 0.0, 9.599], [8.444, 2.309, 6.165], [2.563, 6.549, 24.674], [2.539, 0.336, 21.067], [2.559, 1.3, 24.677], [7.802, 8.177, 18.922], [6.06, 8.99, 24.732], [0.729, 8.427, 19.141], [4.308, 1.34, 22.722], [9.468, 7.984, 20.818], [9.561, 5.178, 23.202], [4.311, 2.593, 24.306], [0.812, 7.842, 24.304], [9.618, 4.187, 19.537], [7.81, 7.842, 24.304], [8.092, 5.495, 19.09], [0.741, 6.943, 20.631], [9.723, 0.15, 20.869], [7.81, 1.342, 22.722], [0.811, 2.592, 24.305], [0.716, 1.475, 20.627], [2.561, 8.99, 24.736], [9.57, 2.719, 20.995], [0.812, 4.064, 22.916], [0.807, 1.341, 22.72], [2.561, 3.741, 24.734], [9.559, 6.546, 24.674], [7.808, 6.592, 22.719], [7.811, 0.218, 19.161], [2.588, 9.279, 19.237], [6.059, 6.549, 24.674], [9.561, 3.738, 24.727], [2.458, 5.371, 21.059], [2.563, 10.428, 23.207], [9.42, 9.353, 19.203], [6.06, 1.3, 24.677], [6.06, 5.178, 23.203], [8.034, 7.097, 14.436], [9.609, 5.445, 21.133], [7.799, 6.767, 20.602], [4.399, 1.452, 20.626], [7.81, 9.315, 22.916], [6.061, 10.429, 23.206], [9.561, 8.986, 24.728], [6.061, 3.74, 24.731], [7.796, 1.694, 20.494], [4.308, 6.59, 22.717], [0.679, 5.632, 19.031], [6.063, 5.479, 21.022], [3.295, 2.816, 19.624], [6.164, 7.978, 20.854], [4.31, 4.063, 22.917], [4.31, 7.84, 24.304], [5.92, 9.813, 17.245], [3.982, 0.486, 18.828], [7.811, 2.593, 24.305], [6.2, 9.357, 19.309], [2.438, 4.618, 19.136], [4.311, 9.313, 22.918], [0.868, 3.002, 19.197], [2.426, 1.832, 17.903], [4.42, 6.849, 20.625], [9.562, 10.428, 23.204], [0.814, 9.314, 22.918], [2.561, 5.178, 23.204], [7.81, 4.065, 22.915], [5.971, 0.133, 20.98], [8.17, 2.926, 18.911], [6.003, 2.645, 20.41], [2.563, 7.939, 20.792], [2.578, 3.747, 17.206], [9.561, 1.296, 24.677], [0.81, 6.589, 22.72], [3.945, 8.447, 14.768], [5.722, 2.269, 17.111], [6.167, 4.279, 18.581], [4.422, 8.381, 19.188], [2.15, 6.179, 15.27], [3.331, 2.658, 13.87], [2.62, 8.388, 17.312], [6.785, 9.085, 12.64], [1.059, 10.022, 14.822], [3.365, 10.311, 13.515], [4.654, 6.39, 16.551], [9.188, 1.098, 14.674], [5.162, 0.731, 16.452], [10.396, 0.423, 15.771], [9.922, 4.949, 15.523], [3.323, 7.339, 16.008], [1.233, 0.467, 18.851], [7.724, 4.044, 14.068], [0.816, 1.874, 16.399], [7.277, 5.181, 16.534], [8.656, 2.462, 12.546], [1.644, 3.939, 14.993], [8.249, 5.35, 15.115], [9.708, 9.941, 17.108], [3.324, 0.839, 16.316], [4.158, 5.606, 19.046], [5.551, 0.624, 14.757]]}, "structure_after_r2SCAN": {"cell_angstrom": [10.5, 10.5, 30.0], "elements": "O O O O Si O O Si O O O Si O O Si O O Si O O O O O O O O O O Si O Si O Si O O Si O Si O O O O Si O Si O O Si O O Si Si Si O O Si O O O O O Si Si O Si Si O Si Si Si O O O O O O O O O O Hf Hf Hf Hf Hf O Hf O O Hf Hf O O O O O O O O Hf O O O Hf Hf O Hf O O Hf Hf O Hf O O Hf O O O O O O Hf O O Hf Hf Hf O O Hf Hf Hf O Hf O O O O O O O O O O Pr O O O O O O Pr O O W W O W O O O O Pr Pr W O O O O", "tags": "01000010101100001000110010110110011101110110101010101000111111100011011021212121222121112212122222112212122111122221211112211211211122221111122111111111111111111111111111", "positions_angstrom": [[1.927, 1.31, 7.66], [8.871, 8.218, 12.079], [3.949, 4.829, 5.889], [0.362, 1.265, 5.539], [1.901, 1.433, 6.027], [4.692, 8.739, 5.405], [6.792, 6.348, 12.423], [2.369, 4.428, 6.019], [1.561, 0.926, 11.963], [0.579, 6.617, 7.463], [0.048, 6.29, 11.624], [5.656, 5.464, 11.685], [9.398, 4.539, 7.24], [5.057, 4.369, 8.09], [8.849, 8.543, 6.085], [2.846, 0.21, 5.513], [1.002, 8.881, 11.935], [0.757, 1.27, 8.777], [10.086, 7.746, 5.364], [2.122, 8.178, 5.884], [9.502, 0.131, 11.624], [8.735, 4.268, 11.254], [7.41, 8.107, 5.452], [7.438, 3.297, 8.465], [5.604, 2.515, 9.985], [5.612, 6.641, 6.699], [4.744, 7.938, 9.544], [2.3, 7.23, 10.429], [5.364, 5.053, 6.659], [0.525, 3.159, 12.626], [4.103, 2.899, 12.41], [6.166, 9.104, 7.523], [8.04, 3.655, 6.988], [2.911, 3.204, 11.326], [0.137, 4.96, 9.538], [8.9, 7.983, 9.253], [9.86, 1.13, 7.972], [0.581, 10.284, 11.273], [4.724, 1.398, 11.974], [0.766, 2.421, 9.957], [2.357, 2.89, 5.466], [7.947, 9.13, 9.921], [7.595, 7.673, 12.91], [6.804, 4.389, 6.178], [1.437, 2.533, 11.456], [1.598, 4.3, 7.475], [3.79, 9.016, 11.77], [5.981, 8.136, 6.215], [7.176, 0.709, 11.268], [1.528, 5.65, 5.264], [5.696, 1.063, 10.664], [9.491, 1.085, 6.385], [6.094, 3.819, 9.198], [8.904, 10.156, 5.933], [3.611, 9.394, 7.711], [0.962, 7.053, 5.946], [5.228, 4.07, 12.464], [10.437, 8.124, 9.734], [8.525, 6.475, 9.751], [0.923, 10.442, 9.697], [6.22, 5.016, 10.254], [8.047, 9.651, 11.486], [3.8, 7.711, 10.868], [8.875, 8.168, 7.659], [4.966, 9.235, 8.602], [0.256, 5.11, 7.978], [4.349, 6.375, 11.623], [9.522, 5.472, 10.606], [3.306, 9.262, 6.111], [0.824, 7.565, 10.965], [5.186, 0.011, 9.58], [8.444, 2.309, 6.165], [2.71, 6.509, 24.474], [2.683, 0.239, 20.874], [2.706, 1.26, 24.477], [7.987, 8.15, 18.732], [6.208, 8.949, 24.533], [0.885, 8.37, 18.954], [4.455, 1.3, 22.523], [9.627, 7.962, 20.645], [9.708, 5.138, 23.002], [4.458, 2.553, 24.107], [0.959, 7.802, 24.104], [9.741, 4.146, 19.337], [7.957, 7.802, 24.104], [8.24, 5.475, 18.904], [0.887, 6.896, 20.437], [9.893, 0.127, 20.694], [7.957, 1.302, 22.522], [0.958, 2.552, 24.105], [0.866, 1.468, 20.431], [2.708, 8.95, 24.536], [9.704, 2.688, 20.806], [0.959, 4.023, 22.716], [0.954, 1.301, 22.521], [2.708, 3.701, 24.534], [9.706, 6.506, 24.475], [7.955, 6.552, 22.52], [7.978, 0.184, 18.993], [2.728, 9.242, 19.084], [6.206, 6.509, 24.474], [9.708, 3.698, 24.528], [2.588, 5.326, 20.876], [2.71, 10.388, 23.008], [9.602, 9.333, 19.031], [6.208, 1.26, 24.477], [6.208, 5.138, 23.004], [8.099, 7.103, 14.39], [9.759, 5.41, 20.938], [7.964, 6.743, 20.408], [4.521, 1.399, 20.43], [7.957, 9.275, 22.717], [6.208, 10.389, 23.007], [9.708, 8.946, 24.528], [6.208, 3.7, 24.531], [7.918, 1.67, 20.299], [4.456, 6.55, 22.518], [0.823, 5.586, 18.844], [6.212, 5.435, 20.81], [3.25, 2.719, 19.581], [6.328, 7.934, 20.663], [4.458, 4.023, 22.717], [4.457, 7.8, 24.104], [6.063, 9.823, 17.094], [4.092, 0.489, 18.613], [7.958, 2.553, 24.105], [6.383, 9.312, 19.118], [2.557, 4.554, 18.97], [4.458, 9.273, 22.718], [0.932, 2.958, 18.933], [2.519, 1.781, 17.716], [4.568, 6.814, 20.428], [9.709, 10.388, 23.005], [0.962, 9.274, 22.718], [2.708, 5.138, 23.004], [7.957, 4.025, 22.716], [6.115, 0.098, 20.783], [8.289, 2.888, 18.727], [6.099, 2.602, 20.177], [2.709, 7.879, 20.614], [2.76, 3.684, 17.066], [9.708, 1.256, 24.477], [0.957, 6.549, 22.52], [4.188, 8.54, 14.687], [5.746, 2.29, 17.032], [6.305, 4.279, 18.416], [4.574, 8.384, 19.05], [2.616, 6.095, 15.159], [3.368, 2.613, 13.807], [2.808, 8.335, 17.171], [6.838, 9.118, 12.623], [1.167, 10.043, 14.643], [3.42, 10.374, 13.489], [5.095, 6.594, 16.511], [9.256, 1.092, 14.529], [5.263, 0.74, 16.333], [10.496, 0.43, 15.596], [10.101, 5.014, 15.372], [3.67, 7.364, 15.909], [1.342, 0.421, 18.682], [7.891, 4.048, 13.946], [0.927, 1.877, 16.218], [7.47, 5.066, 16.428], [8.716, 2.418, 12.457], [1.763, 3.973, 14.897], [8.399, 5.348, 15.004], [9.847, 9.935, 16.937], [3.421, 0.746, 16.14], [4.272, 5.552, 18.862], [5.677, 0.707, 14.644]]}, "notes_on_the_results": {"known_limit": "Where our DFT code holds a lanthanide's 4f shell in the core, it uses pslibrary's PAW files with an added f projector. That projector was set by agreement with VASP, so a repeat in VASP isn't wholly independent. "}, "run_times": ["melt and quench of 2 cells with the learned potential PET-MAD, 64 runs (170 atoms): 2,576 to 5,684 s each on 4 vCPUs (AMD EPYC, Intel Xeon).", "r²SCAN relaxation in our DFT code, 128 runs (170 atoms): 158 to 1,750 s each on 16 vCPUs (AMD EPYC, Intel Xeon).", "HSE06 single point in our DFT code, 4 runs (170 atoms): 580 to 999 s each on 16 vCPUs (AMD EPYC, Intel Xeon)."]}